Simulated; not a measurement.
{"formula": "K2Li2NpO4", "space_group": "C2/m", "property": "relaxed structure and formation energy", "method": {"name": "r²SCAN+U (U = 1 eV on Np)", "program": "dft", "known_error": "On 18 oxides and halides of Np and Pu in our tests, each left out of the fit of its elements' energies, it missed measured formation enthalpies by 0.04 eV per atom on average, but, partly against estimated enthalpies, it put some halides 0.05 to 0.27 too low."}, "notes": ["A learned potential took the relaxation's first steps, and DFT finished it. No distortion of lower symmetry was looked for, except any that an order of spins or orbitals brings, so the crystal may be unstable against one.", "The values with spin–orbit coupling rest on a further run, with no atom moved and the spins started along c. All the others leave it out.", "The hull is built from a list of measured and predicted phases of these elements, in the same method. Most of those were relaxed by a learned potential and then loosely by DFT, which in a few left the potential's cell as it was.", "The energies of the metals with a U, and of O₂, F₂ and Cl₂, each have a shift that is fitted to measured formation enthalpies.", "A label such as O1 counts that element's sites, in the structure's order.", "The formation energy is relative to bcc K, bcc Li, Np's fitted energy and O₂'s fitted energy.", "Our list of phases has no other structure of this formula, so none was compared.", "The moments on neptunium are the spins alone, without the orbital moment, which opposes the spin and is usually as large or larger. The real moments on neptunium, and their order, may be quite different, or they may vanish.", "Neptunium has no stable isotope, so this crystal is radioactive.", "The formation energy isn't corrected for spin–orbit coupling.", "In our tests on NpO₂ and PuO₂, the gap in r²SCAN+U was 0.9 to 1.4 eV too narrow (against the measured gaps in McCleskey et al., J. Appl. Phys. 113, 013515, 2013).", "With spin–orbit coupling a gap in r²SCAN+U is usually too narrow, so it needn't be nearer the real one than the gap without.", "r²SCAN+U can choose the wrong magnetic order, or give one to a crystal that really has none."], "caution": "Some of these results are doubtful; see the notes after them.", "values": {"formation_energy_eV_per_atom": -2.413, "energy_above_hull_meV_per_atom": 27, "band_gap_eV": 2.13, "gap_is_direct": false, "least_direct_gap_eV": 2.19, "density_g_per_cm3": 5.04, "volume_Å3_per_atom": 14.38, "magnetic_order": "ferromagnetic", "kind_of_order_is_decided_in_this_method": false, "net_moment_μB_per_formula_unit": 3.0, "band_gap_with_spin_orbit_eV": 2.02, "dimensions_of_bonding": 3, "is_polar": false, "nearest_neighbours_Å": {"Li–O": 1.93, "Np–O": 2.23, "K–O": 2.82}, "neighbours": {"K": "7 O at 2.82 to 3.12 Å and 3 Li (1 at 2.90 and 2 at 3.05 Å) [1 more O at 3.46 Å]", "Li": "4 O (1 at 1.93, 1 at 1.97 and 2 at 1.99 Å) [LiO₄ tetrahedron, angles 100 to 123°]", "Np": "6 O (2 at 2.23 and 4 at 2.29 Å) [NpO₆ octahedron, angles 81 to 99°]", "O1": "3 Li (1 at 1.93 and 2 at 1.99 Å), 1 Np at 2.23 Å and 3 K (2 at 2.82 and 1 at 3.12 Å)", "O2": "1 Li at 1.97 Å, 2 Np at 2.29 Å and 4 K (2 at 2.95 and 2 at 2.98 Å)"}, "shortest_distances_of_other_pairs_Å": {"Li–Li": 2.35, "Li–Np": 2.91, "K–K": 3.24, "K–Np": 3.42, "Np–Np": 3.49}, "lowest_mixture_of_other_formulas": [{"formula": "K2NpO3", "space_group": "C2/c", "share_of_atoms": 0.667, "formation_energy_eV_per_atom": -2.644, "structure_is_by_analogy": true}, {"formula": "Li2O", "space_group": "Fm-3m", "share_of_atoms": 0.333, "formation_energy_eV_per_atom": -2.031, "structure_is_from": "the Materials Project"}], "energy_above_that_mixture_meV_per_atom": 27}, "structure": {"cell": {"a": 12.417, "b": 3.49, "c": 6.46, "beta": 112.38}, "sites": [["K", "4i", 0.1399, 0, 0.5694], ["Li", "4i", 0.3165, 0, 0.0202], ["Np", "2a", 0, 0, 0], ["O", "4i", 0.1941, 0, 0.1359], ["O", "4i", 0.4828, 0, 0.2153]], "relaxed_in": "r²SCAN+U (U = 1 eV on Np)", "before_relaxation": {"source": "a calculated one from the Alexandria database", "space_group": "C2/m", "cell": {"a": 12.494, "b": 3.498, "c": 6.543, "beta": 112.4}, "sites": [["K", "4i", 0.1401, 0, 0.5675], ["Li", "4i", 0.318, 0, 0.0202], ["Np", "2a", 0, 0, 0], ["O", "4i", 0.1923, 0, 0.1357], ["O", "4i", 0.4846, 0, 0.2129]]}}, "notes_on_the_results": {"notes": ["Through its 4 O, Li shares edges with 2 Li and 2 Np, and corners with 2 Li (Li–O–Li 122°) and 1 Np. Through its 6 O, Np shares edges with 4 Li and 2 Np, and corners with 2 Li. That count leaves out K.", "The magnetic order is undecided, since the lowest states are too close to rank with confidence.", "Occupations of the f shells' natural orbitals, out of 1 for each spin, with U = 1 eV on Np: Np, majority 1.00 × 2, 0.99, 0.17, 0.14, 0.12, 0.00 and minority 0.13, 0.10, 0.09, 0.04 × 2, 0.03, 0.00. These 5f orbitals are found without spin–orbit coupling, which would mix them, so the real states are combinations of them.", "The electrons with a U may settle in several states, and this is the lowest that a search found in this cell.", "The band gap is indirect, from the zone-boundary point k = (0, 0, 0.5) to a point near k = (0, 0.36, 0). Both edges of the gap belong to the majority spin. The least direct gap within one spin lies at the zone-boundary point k = (0.5, 0.5, −0.5). Here k is in the reciprocal axes of the conventional cell."]}, "run_times": {"relaxation_and_ground_state": ["The learned potential PET-OMat, first guess at the structure, which DFT may not use (9 atoms): 10 s on 4 vCPUs (Intel Xeon).", "r²SCAN+U single point, 16 runs: from 12 s (9 atoms, 48 k-points, light settings) to 58 s (9 atoms, 80 k-points, spin-polarised) on 4 vCPUs (Intel Xeon), summing to 7.9 min.", "r²SCAN+U single point, 7 runs (spin-polarised): from 12 s (18 atoms, 36 k-points, light settings) to 2.6 min (36 atoms, 90 k-points) on 16 vCPUs (Intel Xeon), summing to 5.2 min.", "r²SCAN+U search for the lowest filling of the orbitals, 2 runs (9 atoms, 30 k-points, spin-polarised, light settings): 15 to 92 s each on 4 vCPUs (Intel Xeon).", "r²SCAN+U relaxation (9 atoms, 80 k-points, spin-polarised, 7 steps): 55 s on 16 vCPUs (Intel Xeon).", "r²SCAN+U single point with band energies, 2 runs (9 atoms, 360 k-points, spin-polarised): 19 s (bands at 32 k-points) and 32 s (bands at 144 k-points) on 16 vCPUs (Intel Xeon).", "r²SCAN+U single point with band energies (9 atoms, 48 k-points, bands at 15 k-points, spin-polarised): 26 s on 4 vCPUs (Intel Xeon).", "r²SCAN+U+SOC single point with band energies, 2 runs (9 atoms, 48 k-points): 32 s (bands at 15 k-points) and 2.5 min (with a search for the band edges over many further k-points) on 16 vCPUs (Intel Xeon).", "Together these used 3.3 vCPU-hours."]}}